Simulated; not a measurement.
{"formula": "Nd2Zr2O7", "space_group": "Fd-3m", "property": "the electronic and static permittivities, Born charges and optical vibrations at Γ", "method": {"name": "the dielectric response, starting from the crystal as relaxed in revPBE", "program": "our DFT code", "run_in": "revPBE", "as_run": ["Our DFT code calculated the response to a field and the vibrations at Γ by perturbation theory in revPBE, for the relaxed crystal."], "by_quantity": ["birefringence: revPBE, of the electrons alone, at long wavelengths; in size", "refractive index: revPBE, of the electrons alone, at long wavelengths"], "in_general": "Perturbation theory gives the electronic permittivity and, except in most magnets, the Born charges. Where it can't take the ground state's functional, another stands in. Harmonic vibrations give the ions' part. Against measurements, r²SCAN's electronic permittivity was typically 5% off (HSE06's 2%), at worst 31% high or 66% low, and the top frequency 3%. Across 120 crystals, r²SCAN's static permittivity was typically 4% off below 20, and 21% above. Our DFT code gives the electrons' response and force constants. A repeat uses VASP. Our own scripts take slopes where runs give only forces or Berry phases, impose symmetry and sum rules, find the modes, and apply Gonze and Lee's formulas.", "caveats": ["Our PAW files hold the 4f electrons of Nd in the core, as those of a trivalent ion, so its 4f moments and levels are left out unless a method treats that shell by name."]}, "notes": ["Our DFT code calculated the response to a field and the vibrations at Γ by perturbation theory in revPBE, for the relaxed crystal."], "caution": "Some of these results are doubtful; see the notes after them.", "values": {"electronic_permittivity": 4.78, "static_permittivity": 55.0, "refractive_index": 2.186, "birefringence": 0, "lowest_optical_vibration_at_Γ_in_cm⁻¹": -18, "highest_vibration_at_Γ_without_the_longitudinal_shift_in_cm⁻¹": 714, "highest_vibration_at_Γ_with_the_longitudinal_shift_in_cm⁻¹": 714}, "structure": {"origin_choice": 2, "cell": {"a": 10.824}, "sites": [["Nd", "16c", 0, 0, 0], ["Zr", "16d", 0.5, 0.5, 0.5], ["O", "8a", 0.125, 0.125, 0.125], ["O", "48f", 0.4164, 0.125, 0.125]], "relaxed_in": "revPBE", "starting_structure": "a measured one from the Crystallography Open Database"}, "notes_on_the_results": {"notes": ["Electronic permittivity ε∞, with the ions held: 4.78. Well below the gap and above the vibrations, the mean gives a refractive index of 2.186.", "Born charges in e, as means over directions: Nd +4.13, Zr +5.72 (principal values +5.01, +6.08 and +6.08), O1 −2.81, O2 −2.82 (principal values −4.05, −2.48 and −1.93).", "Static permittivity, with the ions free and the cell held: 55.0. Of the 50.2 that the ions add to the mean, 20.7 comes from the vibration at 70 cm⁻¹ (kinetic energy 53% Nd, 29% Zr and 17% O), 10.4 from that at 173 cm⁻¹ (48% O and 44% Zr) and 8.52 from that at 111 cm⁻¹ (66% Nd, 21% Zr and 13% O). No mean frequency of the polar vibrations is given, since the lowest vibration came out imaginary.", "Optical vibrations at Γ, without the longitudinal shift, run from 18i to 714 cm⁻¹, and number 63. The lowest one's kinetic energy is 99% Nd, and the highest one's 100% O. With the field that a long polar wave brings, the polar vibrations reach 629 cm⁻¹ at most, so the highest frequency is still the 714 of one that isn't polar.", "The lowest frequency is too near zero to tell whether the crystal would distort, since for such a vibration a real one under 20 cm⁻¹ can't be told from an imaginary one."], "on_the_method": {"caveats": ["No mean frequency of the polar vibrations is given, since the lowest vibration came out imaginary.", "The lowest frequency is too near zero to tell whether the crystal would distort, since for such a vibration a real one under 20 cm⁻¹ can't be told from an imaginary one."]}}, "run_times": {"this_calculation": ["Our DFT code, revPBE DFPT Γ-point phonons, permittivity and Born charges with their ground state (22 atoms, 3×3×3 k-mesh, 4×4×4 k-mesh for the field's response in a reduced basis): 72 s on 16 vCPUs (AMD EPYC)."]}}